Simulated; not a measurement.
{"formula": "Ga3Ge", "space_group": "I4/mmm", "property": "relaxed structure and formation energy", "method": {"name": "r²SCAN", "program": "dft", "known_error": "On alloys and other crystals with few anions or none in our tests, it missed measured formation enthalpies by 0.05 eV per atom and volumes by 1.5% on average. Its competing phases and elements may have used any of our builds. Put on one zero, their energies agreed within 0.13 meV per atom in nine of ten, but about one magnetic run in fifty ended in another state."}, "notes": ["A learned potential took the relaxation's first steps, and DFT finished it. No distortion of lower symmetry was looked for, except any that an order of spins or orbitals brings, so the crystal may be unstable against one.", "The hull is built from a list of measured and predicted phases of these elements, in the same method. Most of those were relaxed by a learned potential and then loosely by DFT, which in a few left the potential's cell as it was.", "The states at the Fermi level are averaged over about 0.1 eV.", "A label such as Ga1 counts that element's sites, in the structure's order.", "The formation energy is relative to α-Ga and diamond Ge."], "values": {"formation_energy_eV_per_atom": 0.237, "energy_above_hull_meV_per_atom": 237, "cohesive_energy_eV_per_atom": 2.86, "band_gap_eV": 0.0, "states_at_fermi_level_per_eV_per_atom": 0.37, "unenhanced_sommerfeld_coefficient_mJ_per_K2_per_mol_of_atoms": 0.87, "density_g_per_cm3": 6.4, "volume_Å3_per_atom": 18.29, "magnetic_order": "none", "dimensions_of_bonding": 3, "is_polar": false, "nearest_neighbours_Å": {"Ga–Ga": 2.74, "Ga–Ge": 2.74}, "neighbours": {"Ga1": "4 Ge at 2.74 Å and 8 Ga at 3.11 Å [distorted cuboctahedron]", "Ga2": "8 Ga (4 at 2.74 and 4 at 3.11 Å) and 4 Ge at 3.11 Å [distorted cuboctahedron]", "Ge": "12 Ga (4 at 2.74 and 8 at 3.11 Å) [distorted cuboctahedron]"}, "shortest_distances_of_other_pairs_Å": {"Ge–Ge": 3.88}, "lowest_mixture_of_other_formulas": [{"formula": "Ga", "share_of_atoms": 0.75}, {"formula": "Ge", "share_of_atoms": 0.25}], "energy_above_that_mixture_meV_per_atom": 237}, "structure": {"cell": {"a": 3.876, "c": 9.743}, "sites": [["Ga", "2a", 0, 0, 0], ["Ga", "4d", 0, 0.5, 0.25], ["Ge", "2b", 0, 0, 0.5]], "relaxed_in": "r²SCAN", "before_relaxation": {"source": "a calculated one from the Alexandria database", "space_group": "I4/mmm", "cell": {"a": 3.955, "c": 9.661}, "sites": [["Ga", "2a", 0, 0, 0], ["Ga", "4d", 0, 0.5, 0.25], ["Ge", "2b", 0, 0, 0.5]]}}, "notes_on_the_results": {"notes": ["Another structure of this formula, one from the Materials Project in space group Pm-3m, lies 11 meV per atom above the crystal.", "No lower state came from starting with parallel or opposed spins."]}, "run_times": {"relaxation_and_ground_state": ["The learned potential PET-MAD, first guess at the structure, which DFT may not use (4 atoms): 12 s on 4 vCPUs (Intel Xeon).", "r²SCAN single point, 7 runs: from 6 s (4 atoms, 512 k-points, light settings) to 23 s (8 atoms, 256 k-points, spin-polarised, light settings) on 4 vCPUs (Intel Xeon), summing to 94 s.", "r²SCAN single point (8 atoms, 288 k-points, spin-polarised, light settings): 9 s on 16 vCPUs (AMD EPYC).", "r²SCAN relaxation (4 atoms, 512 k-points, 6 steps): 12 s on 4 vCPUs (Intel Xeon).", "r²SCAN relaxation (4 atoms, 3,087 k-points, 7 steps): 8 s on 16 vCPUs (AMD EPYC).", "r²SCAN single point with band energies (4 atoms, 576 k-points, bands at 284 k-points): 17 s on 4 vCPUs (Intel Xeon).", "Together these used 14 vCPU-minutes."]}}